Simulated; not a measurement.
{"formula": "C14H15ClN2O2S", "space_group": "P-1", "property": "electric field gradients and quadrupole couplings", "method": {"name": "r²SCAN+rVV10", "program": "dft", "known_error": "In our tests on 74 crystals, 83 quadrupole couplings of various elements lay typically 10% from the measured ones, and within 25% four times in five, though small ones can be far off."}, "notes": ["The gradients are for atoms at rest. Vzz is the tensor's principal value of largest size. A coupling is the size of eQVzz/h, for the isotope's tabulated quadrupole moment Q (Stone, IAEA, INDC(NDS)-0833, 2021). A site's number counts its element's sites in the structure's order.", "Our tests had no ²H, and no ¹⁴N in a molecule. Where water or a CH₃, NH₃ or NH₄ group turns, a measured coupling is an average, and can be far smaller.", "The remaining notes are on the crystal's structure and ground state.", "In a crystal of molecules, the gap in r²SCAN+rVV10 was typically 35 to 45% narrower than by G₀W₀ in our tests."], "caution": "Some of these results are doubtful; see the notes after them.", "structure": {"cell": {"a": 7.22, "b": 9.216, "c": 11.935, "alpha": 72.55, "beta": 88.58, "gamma": 69.84}, "sites": [["C", "2i", -0.0013, 0.2747, 0.3287], ["C", "2i", 0.0048, 0.8866, 0.1481], ["C", "2i", 0.1164, 0.9827, 0.1682], ["C", "2i", 0.1222, 0.1894, 0.2482], ["C", "2i", 0.1296, 0.7243, 0.1366], ["C", "2i", 0.1513, 0.6174, 0.3617], ["C", "2i", 0.1828, 0.3042, 0.9127], ["C", "2i", 0.1945, 0.0744, 0.8502], ["C", "2i", 0.2215, 0.5978, 0.2554], ["C", "2i", 0.2361, 0.4993, 0.4685], ["C", "2i", 0.34, 0.9268, 0.8295], ["C", "2i", 0.3792, 0.4565, 0.2578], ["C", "2i", 0.392, 0.3601, 0.4681], ["C", "2i", 0.4652, 0.3373, 0.3636], ["H", "2i", -0.0187, 0.1867, 0.4094], ["H", "2i", 0.0297, 0.7266, 0.3621], ["H", "2i", 0.0716, 0.348, 0.3529], ["H", "2i", 0.0833, 0.5782, 0.0385], ["H", "2i", 0.1475, 0.6452, 0.7152], ["H", "2i", 0.1389, 0.2744, 0.1656], ["H", "2i", 0.1825, 0.5148, 0.5511], ["H", "2i", 0.2511, 0.7367, 0.0823], ["H", "2i", 0.2696, 0.109, 0.2898], ["H", "2i", 0.2989, 0.8205, 0.867], ["H", "2i", 0.3437, 0.9467, 0.7346], ["H", "2i", 0.4281, 0.1508, 0.8661], ["H", "2i", 0.436, 0.4394, 0.176], ["H", "2i", 0.4116, 0.7717, 0.6344], ["H", "2i", 0.4877, 0.9035, 0.8661], ["O", "2i", 0.0192, 0.0924, 0.2213], ["O", "2i", 0.2878, 0.9608, 0.1433], ["N", "2i", 0.009, 0.6671, 0.0752], ["N", "2i", 0.2789, 0.18, 0.8688], ["S", "2i", 0.3078, 0.4078, 0.9525], ["Cl", "2i", 0.4972, 0.2114, 0.6012]], "relaxed_in": "r²SCAN+rVV10", "starting_structure": "a measured one from the Crystallography Open Database"}, "values": {"sites": {"C1": {"Vzz_1e21_V_per_m2": 0.74, "asymmetry": 0.4}, "C2": {"Vzz_1e21_V_per_m2": 0.57, "asymmetry": 0.38}, "C3": {"Vzz_1e21_V_per_m2": -3.19, "asymmetry": 0.87}, "C4": {"Vzz_1e21_V_per_m2": 4.97, "asymmetry": 0.09}, "C5": {"Vzz_1e21_V_per_m2": 2.91, "asymmetry": 0.56}, "C6": {"Vzz_1e21_V_per_m2": 2.9, "asymmetry": 0.06}, "C7": {"Vzz_1e21_V_per_m2": 2.51, "asymmetry": 0.62}, "C8": {"Vzz_1e21_V_per_m2": -3.31, "asymmetry": 0.66}, "C9": {"Vzz_1e21_V_per_m2": 2.45, "asymmetry": 0.43}, "C10": {"Vzz_1e21_V_per_m2": 2.49, "asymmetry": 0.21}, "C11": {"Vzz_1e21_V_per_m2": 1.36, "asymmetry": 0.71}, "C12": {"Vzz_1e21_V_per_m2": 3.05, "asymmetry": 0.03}, "C13": {"Vzz_1e21_V_per_m2": -3.6, "asymmetry": 0.64}, "C14": {"Vzz_1e21_V_per_m2": 2.43, "asymmetry": 0.25}, "H1": {"Vzz_1e21_V_per_m2": 2.8, "asymmetry": 0.03, "isotope": "2H", "quadrupole_coupling_size_MHz": 0.194, "highest_NQR_line_MHz": 0.147}, "H2": {"Vzz_1e21_V_per_m2": 2.86, "asymmetry": 0.06, "isotope": "2H", "quadrupole_coupling_size_MHz": 0.197, "highest_NQR_line_MHz": 0.151}, "H3": {"Vzz_1e21_V_per_m2": 2.82, "asymmetry": 0.04, "isotope": "2H", "quadrupole_coupling_size_MHz": 0.195, "highest_NQR_line_MHz": 0.148}, "H4": {"Vzz_1e21_V_per_m2": 2.92, "asymmetry": 0.21, "isotope": "2H", "quadrupole_coupling_size_MHz": 0.202, "highest_NQR_line_MHz": 0.162}, "H5": {"Vzz_1e21_V_per_m2": 2.75, "asymmetry": 0.02, "isotope": "2H", "quadrupole_coupling_size_MHz": 0.19, "highest_NQR_line_MHz": 0.144}, "H6": {"Vzz_1e21_V_per_m2": 2.64, "asymmetry": 0.08, "isotope": "2H", "quadrupole_coupling_size_MHz": 0.183, "highest_NQR_line_MHz": 0.141}, "H7": {"Vzz_1e21_V_per_m2": 2.9, "asymmetry": 0.07, "isotope": "2H", "quadrupole_coupling_size_MHz": 0.2, "highest_NQR_line_MHz": 0.154}, "H8": {"Vzz_1e21_V_per_m2": 2.57, "asymmetry": 0.03, "isotope": "2H", "quadrupole_coupling_size_MHz": 0.177, "highest_NQR_line_MHz": 0.135}, "H9": {"Vzz_1e21_V_per_m2": 2.72, "asymmetry": 0.08, "isotope": "2H", "quadrupole_coupling_size_MHz": 0.188, "highest_NQR_line_MHz": 0.144}, "H10": {"Vzz_1e21_V_per_m2": 2.85, "asymmetry": 0.05, "isotope": "2H", "quadrupole_coupling_size_MHz": 0.197, "highest_NQR_line_MHz": 0.15}, "H11": {"Vzz_1e21_V_per_m2": 2.81, "asymmetry": 0.04, "isotope": "2H", "quadrupole_coupling_size_MHz": 0.194, "highest_NQR_line_MHz": 0.147}, "H12": {"Vzz_1e21_V_per_m2": 3.15, "asymmetry": 0.19, "isotope": "2H", "quadrupole_coupling_size_MHz": 0.217, "highest_NQR_line_MHz": 0.173}, "H13": {"Vzz_1e21_V_per_m2": 2.85, "asymmetry": 0.08, "isotope": "2H", "quadrupole_coupling_size_MHz": 0.197, "highest_NQR_line_MHz": 0.151}, "H14": {"Vzz_1e21_V_per_m2": 2.92, "asymmetry": 0.06, "isotope": "2H", "quadrupole_coupling_size_MHz": 0.202, "highest_NQR_line_MHz": 0.154}, "H15": {"Vzz_1e21_V_per_m2": 2.73, "asymmetry": 0.07, "isotope": "2H", "quadrupole_coupling_size_MHz": 0.188, "highest_NQR_line_MHz": 0.144}, "O1": {"Vzz_1e21_V_per_m2": 15.6, "asymmetry": 0.34, "isotope": "17O", "quadrupole_coupling_size_MHz": 9.66, "highest_NQR_line_MHz": 2.84}, "O2": {"Vzz_1e21_V_per_m2": -14.3, "asymmetry": 0.25, "isotope": "17O", "quadrupole_coupling_size_MHz": 8.86, "highest_NQR_line_MHz": 2.63}, "N1": {"Vzz_1e21_V_per_m2": -7.43, "asymmetry": 0.41, "isotope": "14N", "quadrupole_coupling_size_MHz": 3.67, "highest_NQR_line_MHz": 3.13}, "N2": {"Vzz_1e21_V_per_m2": -6.83, "asymmetry": 0.38, "isotope": "14N", "quadrupole_coupling_size_MHz": 3.38, "highest_NQR_line_MHz": 2.86}, "S": {"Vzz_1e21_V_per_m2": 21.0, "asymmetry": 0.55, "isotope": "33S", "quadrupole_coupling_size_MHz": 35.2, "highest_NQR_line_MHz": 18.5}, "Cl": {"Vzz_1e21_V_per_m2": 34.7, "asymmetry": 0.1, "Vzz_axis": "towards a neighbouring C", "isotope": "35Cl", "quadrupole_coupling_size_MHz": 68.5, "highest_NQR_line_MHz": 34.3}}}, "ground_state": {"method": "r²SCAN+rVV10", "program": "dft", "energy_above_hull_meV_per_atom": 210, "magnetic_order": "none"}, "notes_on_the_results": {"notes": ["By Löwdin's projections, Cl's p orbital along the axis of Vzz holds 1.27 electrons, and the two across it 1.94 each on average. These counts move charge from anions to cations, so they compare only between sites with like neighbours, and to about 0.03 electron. In our tests such counts followed large changes of a gradient, but not always those of about 10%.", "Where the asymmetry is near 1, Vzz's sign and axis say little.", "The remaining notes are on the crystal's structure and ground state.", "Its volume ends 6% smaller than in the measured structure from which it began. The calculation leaves out thermal and zero-point expansion."]}, "run_times": {"this_property": ["r²SCAN+rVV10 single point with electric field gradients (70 atoms, 60 k-points): 20 s on 16 vCPUs (AMD EPYC).", "r²SCAN+rVV10 single point (70 atoms, 60 k-points): 44 s on 16 vCPUs (AMD EPYC).", "Together these used 17 vCPU-minutes."]}}